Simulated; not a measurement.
{"formula": "C5H9LiO2", "space_group": "P2_1/c", "property": "Bader charges", "method": {"name": "r²SCAN+rVV10, with Bader's analysis of the density", "program": "our DFT code", "known_error": "In our tests on over 100 crystals, our DFT code's and VASP's mean charges of an element differed by 0.01 e in the median, and by about 0.3 e at most, in perchlorates, where our DFT code's match a calculation with all the electrons."}, "notes": ["Sites are numbered by element in the order of the structure's list, and are given only where an element's atoms differ by 0.05 e or more.", "A Bader charge is not an oxidation state: in a salt it's usually smaller, and in an alloy it also counts how the atoms share the space.", "Our own script averages the atoms' charges, and gives any maximum of the density on a bond between two like atoms of a non-metal or metalloid to those atoms.", "The remaining notes are on the crystal's structure and ground state.", "The gap in r²SCAN+rVV10 is typically 20 to 30% too narrow, by our tests."], "structure": {"cell": {"a": 14.183, "b": 4.891, "c": 8.311, "beta": 96.84}, "sites": [["Li", "4e", 0.0036, 0.0998, 0.1459], ["H", "4e", 0.1488, 0.155, 0.4063], ["H", "4e", 0.214, 0.196, 0.5954], ["H", "4e", 0.2235, 0.7015, 0.3696], ["H", "4e", 0.2825, 0.7142, 0.566], ["H", "4e", 0.3143, 0.1056, 0.291], ["H", "4e", 0.3686, 0.1415, 0.4902], ["H", "4e", 0.3898, 0.6336, 0.2803], ["H", "4e", 0.4481, 0.6898, 0.4769], ["H", "4e", 0.4754, 0.6034, 0.8144], ["C", "4e", 0.1027, 0.5948, 0.0889], ["C", "4e", 0.182, 0.0401, 0.5118], ["C", "4e", 0.2563, 0.6573, 0.9621], ["C", "4e", 0.3397, 0.5106, 0.9006], ["C", "4e", 0.4178, 0.7077, 0.8657], ["O", "4e", 0.0585, 0.047, 0.6833], ["O", "4e", 0.083, 0.6587, 0.5561]], "relaxed_in": "r²SCAN+rVV10", "starting_structure": "a measured one from the Crystallography Open Database"}, "values": {"mean_charges_e": {"Li": 0.9, "H": 0.01, "C": 0.35, "O": -1.36}, "charges_of_unlike_sites_e": {"H1": 0.06, "H2": 0.03, "H3": 0.01, "H4": -0.01, "H5": -0.02, "H6": -0.01, "H7": 0.0, "H8": 0.0, "H9": 0.0, "C1": 1.71, "C2": -0.01, "C3": 0.04, "C4": 0.04, "C5": -0.01}, "mean_basin_volumes_Å3": {"Li": 3.0, "H": 7.3, "C": 8.1, "O": 16.7}}, "ground_state": {"method": "r²SCAN+rVV10", "program": "our DFT code", "energy_above_hull_meV_per_atom": 51, "magnetic_order": "none"}, "run_times": {"this_property": ["Our DFT code, r²SCAN+rVV10 single point with Bader charges (68 atoms, 80 k-points): 27 s on 16 vCPUs (AMD EPYC)."]}}